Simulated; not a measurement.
{"formula": "CaRu4Si2", "space_group": "Cmmm", "property": "plasma frequency and Fermi velocity", "method": {"name": "r²SCAN", "program": "The DFT code and BoltzTraP2 26.3.1", "known_error": "In our tests on 28 metals, its plasma frequencies missed the measured ones by 13% in the median and were mostly too high, most of all in the magnets Fe and FeSn, at 1.7 and 2.6 times the measured."}, "notes": ["BoltzTraP2 interpolated the bands from 822 irreducible k-points. The sums over the Fermi surface are at 300 K, without spin–orbit coupling. The plasma frequency is Drude's, unscreened. All electrons are taken to have one mean free path λ, which isn't calculated. Correlations that make electrons heavier are left out."], "values": {"plasma_frequency_eV": 2.54, "rms_fermi_velocity_1e5_m_per_s": 3.68, "resistivity_times_mean_free_path_1e-16_ohm_m2": 30.8, "lowest_plasma_frequency_eV": 1.22, "highest_plasma_frequency_eV": 3.3, "resistivity_times_mean_free_path_along_best_axis_1e-16_ohm_m2": 19.7, "resistivity_times_mean_free_path_along_worst_axis_1e-16_ohm_m2": 95.3}, "structure": {"cell": {"a": 3.97, "b": 13.975, "c": 3.946}, "sites": [["Ca", "2a", 0, 0, 0], ["Ru", "4i", 0, 0.3082, 0], ["Ru", "4j", 0, 0.1883, 0.5], ["Si", "4j", 0, 0.4121, 0.5]], "relaxed_in": "r²SCAN", "starting_structure": "a calculated one from the Alexandria database"}, "ground_state": {"method": "r²SCAN", "program": "dft", "energy_above_hull_meV_per_atom": 72, "magnetic_order": "none"}, "notes_on_the_results": {"notes": ["The plasma frequency is 3.30 eV along a, 2.65 along c and 1.22 along b, with a root mean square of 2.54. On their own k-mesh, these sums have 0.29 states per eV and atom at the Fermi level.", "The resistivity times λ is 19.7 × 10⁻¹⁶ Ω m² along a, 27.9 along c and 95.3 along b, with a harmonic mean of 30.8."]}, "run_times": {"this_property": ["r²SCAN single point with band energies (7 atoms, 400 k-points, bands at 132 k-points): 18 s on 4 vCPUs (Intel Xeon).", "r²SCAN single point with band energies, 4 runs (7 atoms, 400 k-points): from 5 s (bands at 320 k-points) to 18 s (bands at 822 k-points) on 16 vCPUs, summing to 46 s.", "BoltzTraP2, band interpolation and Boltzmann transport, 3 runs (7 atoms, 6 bands): from 4 s (132 irreducible k-points) to 5 s (822 irreducible k-points) on 4 vCPUs (AMD EPYC), summing to 13 s.", "Together these used 14 vCPU-minutes."]}}